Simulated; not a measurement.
{"series": "Responses to fields and strains: Fluorite oxides with 2 Y on cation sites and 2 Ta on cation sites, in a cell of 32 formula units, stress-free", "what_changes": "the host", "about": "These values are gathered from the members' own records, and the series may have further members that aren't given here. A pair of members is compared in the methods that have both. The methods disagree on it if two put it in opposite orders, each by more than any stated margin, and it's otherwise too close to tell if one is within that margin. Signs are counted likewise. A percentage is null where the mean size is within the margin. Agreement between methods doesn't show that they're right.", "quantities": [{"quantity": "the polar phase's mean static permittivity", "methods_and_checks": ["DFT, for one domain at 0 K, from structures that the learned potential PET-MAD proposed. Each functional has its own relaxations. Against measurements, the static permittivity of stress-free cells in r²SCAN+rVV10 had errors of −31 to +145% (8 values) in HfO2 and its alloys and −11 to +27% (6 values) in ZrO2 and its alloys."], "members": [{"member": "Hf0.5Zr0.5O2", "r²SCAN+rVV10": 23.4, "r²SCAN": 24.3, "PBEsol": 24.8, "LDA": 23.2, "HSE06": 23.3}, {"member": "HfO2", "r²SCAN+rVV10": 21.6, "r²SCAN": 22.4, "PBEsol": 23.0, "LDA": 21.7, "HSE06": 21.5}, {"member": "ZrO2", "r²SCAN+rVV10": 25.4, "r²SCAN": 26.3, "PBEsol": 26.7, "LDA": 24.8, "HSE06": 25.2}], "agreement": {"margin": 0.2, "all methods": {"on_each_member's_sign": {"agree": 3, "disagree": 0}, "on_each_pair's_order": {"agree": 3, "disagree": 0}}, "r²SCAN against r²SCAN+rVV10": {"on_each_member's_sign": {"agree": 3, "disagree": 0}, "on_each_pair's_order": {"agree": 3, "disagree": 0}, "mean_difference": 0.867, "mean_absolute_difference_as_percent_of_the_mean_size": 3.7, "mean_absolute_difference_in_changes_between_members_as_percent_of_their_mean_size": 2.6}, "PBEsol against r²SCAN+rVV10": {"on_each_member's_sign": {"agree": 3, "disagree": 0}, "on_each_pair's_order": {"agree": 3, "disagree": 0}, "mean_difference": 1.37, "mean_absolute_difference_as_percent_of_the_mean_size": 5.8, "mean_absolute_difference_in_changes_between_members_as_percent_of_their_mean_size": 2.6}, "LDA against r²SCAN+rVV10": {"on_each_member's_sign": {"agree": 3, "disagree": 0}, "on_each_pair's_order": {"agree": 3, "disagree": 0}, "mean_difference": -0.233, "mean_absolute_difference_as_percent_of_the_mean_size": 1.3, "mean_absolute_difference_in_changes_between_members_as_percent_of_their_mean_size": 18.4}, "HSE06 against r²SCAN+rVV10": {"on_each_member's_sign": {"agree": 3, "disagree": 0}, "on_each_pair's_order": {"agree": 3, "disagree": 0}, "mean_difference": -0.133, "mean_absolute_difference_as_percent_of_the_mean_size": 0.6, "mean_absolute_difference_in_changes_between_members_as_percent_of_their_mean_size": 2.6}}}, {"quantity": "the polar phase's e33, in C/m²", "methods_and_checks": ["DFT, for one domain at 0 K, from structures that the learned potential PET-MAD proposed. Each functional has its own relaxations. Signs are for an axis along the polarisation, as counted from the fluorite structure. This quantity wasn't checked against measurements in HfO2 or ZrO2."], "members": [{"member": "Hf0.5Zr0.5O2", "r²SCAN+rVV10": -1.55, "r²SCAN": -1.41, "PBEsol": -1.45, "LDA": -1.63, "HSE06": -1.36}, {"member": "HfO2", "r²SCAN+rVV10": -1.43, "r²SCAN": -1.31, "PBEsol": -1.36, "LDA": -1.5, "HSE06": -1.31}, {"member": "ZrO2", "r²SCAN+rVV10": -1.7, "r²SCAN": -1.53, "PBEsol": -1.57, "LDA": -1.79, "HSE06": -1.43}], "agreement": {"margin": 0.015, "all methods": {"on_each_member's_sign": {"agree": 3, "disagree": 0}, "on_each_pair's_order": {"agree": 3, "disagree": 0}}, "r²SCAN against r²SCAN+rVV10": {"on_each_member's_sign": {"agree": 3, "disagree": 0}, "on_each_pair's_order": {"agree": 3, "disagree": 0}, "mean_difference": 0.143, "mean_absolute_difference_as_percent_of_the_mean_size": 9.2, "mean_absolute_difference_in_changes_between_members_as_percent_of_their_mean_size": 18.5}, "PBEsol against r²SCAN+rVV10": {"on_each_member's_sign": {"agree": 3, "disagree": 0}, "on_each_pair's_order": {"agree": 3, "disagree": 0}, "mean_difference": 0.1, "mean_absolute_difference_as_percent_of_the_mean_size": 6.4, "mean_absolute_difference_in_changes_between_members_as_percent_of_their_mean_size": 22.2}, "LDA against r²SCAN+rVV10": {"on_each_member's_sign": {"agree": 3, "disagree": 0}, "on_each_pair's_order": {"agree": 3, "disagree": 0}, "mean_difference": -0.08, "mean_absolute_difference_as_percent_of_the_mean_size": 5.1, "mean_absolute_difference_in_changes_between_members_as_percent_of_their_mean_size": 7.4}, "HSE06 against r²SCAN+rVV10": {"on_each_member's_sign": {"agree": 3, "disagree": 0}, "on_each_pair's_order": {"agree": 3, "disagree": 0}, "mean_difference": 0.193, "mean_absolute_difference_as_percent_of_the_mean_size": 12.4, "mean_absolute_difference_in_changes_between_members_as_percent_of_their_mean_size": 55.6}}}, {"quantity": "the polar phase's d33 with its plane clamped, in pm/V", "methods_and_checks": ["DFT, for one domain at 0 K, from structures that the learned potential PET-MAD proposed. Each functional has its own relaxations. Signs are for an axis along the polarisation, as counted from the fluorite structure. This quantity wasn't checked against measurements in HfO2 or ZrO2."], "members": [{"member": "Hf0.5Zr0.5O2", "r²SCAN+rVV10": -4.12, "r²SCAN": -3.71, "PBEsol": -3.99, "LDA": -4.34, "HSE06": -3.47}, {"member": "HfO2", "r²SCAN+rVV10": -3.65, "r²SCAN": -3.32, "PBEsol": -3.6, "LDA": -3.84, "HSE06": -3.27}, {"member": "ZrO2", "r²SCAN+rVV10": -4.65, "r²SCAN": -4.13, "PBEsol": -4.43, "LDA": -4.91, "HSE06": -3.71}], "agreement": {"margin": 0.05, "all methods": {"on_each_member's_sign": {"agree": 3, "disagree": 0}, "on_each_pair's_order": {"agree": 3, "disagree": 0}}, "r²SCAN against r²SCAN+rVV10": {"on_each_member's_sign": {"agree": 3, "disagree": 0}, "on_each_pair's_order": {"agree": 3, "disagree": 0}, "mean_difference": 0.42, "mean_absolute_difference_as_percent_of_the_mean_size": 10.1, "mean_absolute_difference_in_changes_between_members_as_percent_of_their_mean_size": 19.0}, "PBEsol against r²SCAN+rVV10": {"on_each_member's_sign": {"agree": 3, "disagree": 0}, "on_each_pair's_order": {"agree": 3, "disagree": 0}, "mean_difference": 0.133, "mean_absolute_difference_as_percent_of_the_mean_size": 3.2, "mean_absolute_difference_in_changes_between_members_as_percent_of_their_mean_size": 17.0}, "LDA against r²SCAN+rVV10": {"on_each_member's_sign": {"agree": 3, "disagree": 0}, "on_each_pair's_order": {"agree": 3, "disagree": 0}, "mean_difference": -0.223, "mean_absolute_difference_as_percent_of_the_mean_size": 5.4, "mean_absolute_difference_in_changes_between_members_as_percent_of_their_mean_size": 7.0}, "HSE06 against r²SCAN+rVV10": {"on_each_member's_sign": {"agree": 3, "disagree": 0}, "on_each_pair's_order": {"agree": 3, "disagree": 0}, "mean_difference": 0.657, "mean_absolute_difference_as_percent_of_the_mean_size": 15.9, "mean_absolute_difference_in_changes_between_members_as_percent_of_their_mean_size": 56.0}}}, {"quantity": "the tetragonal phase's mean static permittivity", "methods_and_checks": ["DFT, for one domain at 0 K, from structures that the learned potential PET-MAD proposed. Each functional has its own relaxations. Against measurements, the static permittivity of stress-free cells in r²SCAN+rVV10 had errors of −31 to +145% (8 values) in HfO2 and its alloys and −11 to +27% (6 values) in ZrO2 and its alloys."], "members": [{"member": "Hf0.5Zr0.5O2", "note": "In HSE06 the tetragonal cell has distorted with the cell's own period, and only 64% of the Hf and Zr that could have eight bonds keep them. That can halve its permittivity. The other methods are in a less distorted form. The tetragonal phase's ions don't respond linearly to fields of ±1 MV/cm in r²SCAN+rVV10, so its linear values may hold only for much smaller ones.", "r²SCAN+rVV10": 53.9, "r²SCAN": 60.8, "PBEsol": 60.0, "LDA": 49.1, "HSE06": 43.7}, {"member": "HfO2", "note": "In r²SCAN+rVV10, r²SCAN, PBEsol and HSE06 the tetragonal cell has distorted with the cell's own period, and only 54 to 64% of the Hf and Zr that could have eight bonds keep them. That can halve its permittivity. The other methods are in a less distorted form. The tetragonal phase's atoms moved further after its cell was relaxed, which leaves a stress of 0.5 GPa in LDA.", "r²SCAN+rVV10": 41.9, "r²SCAN": 54.8, "PBEsol": 45.1, "LDA": 84.2, "HSE06": 41.8}, {"member": "ZrO2", "r²SCAN+rVV10": 47.1, "r²SCAN": 54.2, "PBEsol": 52.2, "LDA": 44.5, "HSE06": 51.8}], "agreement": {"margin": 0.4, "all methods": {"on_each_member's_sign": {"agree": 3, "disagree": 0}, "on_each_pair's_order": {"agree": 0, "disagree": 3}}, "r²SCAN against r²SCAN+rVV10": {"on_each_member's_sign": {"agree": 3, "disagree": 0}, "on_each_pair's_order": {"agree": 2, "disagree": 1}, "mean_difference": 8.97, "mean_absolute_difference_as_percent_of_the_mean_size": 18.8, "mean_absolute_difference_in_changes_between_members_as_percent_of_their_mean_size": 50.0}, "PBEsol against r²SCAN+rVV10": {"on_each_member's_sign": {"agree": 3, "disagree": 0}, "on_each_pair's_order": {"agree": 3, "disagree": 0}, "mean_difference": 4.8, "mean_absolute_difference_as_percent_of_the_mean_size": 10.1, "mean_absolute_difference_in_changes_between_members_as_percent_of_their_mean_size": 24.2}, "LDA against r²SCAN+rVV10": {"on_each_member's_sign": {"agree": 3, "disagree": 0}, "on_each_pair's_order": {"agree": 1, "disagree": 2}, "mean_difference": 11.6, "mean_absolute_difference_as_percent_of_the_mean_size": 34.8, "mean_absolute_difference_in_changes_between_members_as_percent_of_their_mean_size": 392.5}, "HSE06 against r²SCAN+rVV10": {"on_each_member's_sign": {"agree": 3, "disagree": 0}, "on_each_pair's_order": {"agree": 2, "disagree": 1}, "mean_difference": -1.87, "mean_absolute_difference_as_percent_of_the_mean_size": 10.5, "mean_absolute_difference_in_changes_between_members_as_percent_of_their_mean_size": 124.2}}}, {"quantity": "the monoclinic phase's mean static permittivity", "methods_and_checks": ["DFT, for one domain at 0 K, from structures that the learned potential PET-MAD proposed. Each functional has its own relaxations. Against measurements, the static permittivity of stress-free cells in r²SCAN+rVV10 had errors of −31 to +145% (8 values) in HfO2 and its alloys and −11 to +27% (6 values) in ZrO2 and its alloys."], "members": [{"member": "Hf0.5Zr0.5O2", "r²SCAN+rVV10": 19.0, "r²SCAN": 19.4, "PBEsol": 19.9, "LDA": 18.9, "HSE06": 18.6}, {"member": "HfO2", "r²SCAN+rVV10": 17.9, "r²SCAN": 18.3, "PBEsol": 18.8, "LDA": 18.0, "HSE06": 17.6}, {"member": "ZrO2", "r²SCAN+rVV10": 20.2, "r²SCAN": 20.5, "PBEsol": 21.0, "LDA": 19.8, "HSE06": 19.7}], "agreement": {"margin": 0.2, "all methods": {"on_each_member's_sign": {"agree": 3, "disagree": 0}, "on_each_pair's_order": {"agree": 3, "disagree": 0}}, "r²SCAN against r²SCAN+rVV10": {"on_each_member's_sign": {"agree": 3, "disagree": 0}, "on_each_pair's_order": {"agree": 3, "disagree": 0}, "mean_difference": 0.367, "mean_absolute_difference_as_percent_of_the_mean_size": 1.9, "mean_absolute_difference_in_changes_between_members_as_percent_of_their_mean_size": 4.3}, "PBEsol against r²SCAN+rVV10": {"on_each_member's_sign": {"agree": 3, "disagree": 0}, "on_each_pair's_order": {"agree": 3, "disagree": 0}, "mean_difference": 0.867, "mean_absolute_difference_as_percent_of_the_mean_size": 4.6, "mean_absolute_difference_in_changes_between_members_as_percent_of_their_mean_size": 4.3}, "LDA against r²SCAN+rVV10": {"on_each_member's_sign": {"agree": 3, "disagree": 0}, "on_each_pair's_order": {"agree": 3, "disagree": 0}, "mean_difference": -0.133, "mean_absolute_difference_as_percent_of_the_mean_size": 1.1, "mean_absolute_difference_in_changes_between_members_as_percent_of_their_mean_size": 21.7}, "HSE06 against r²SCAN+rVV10": {"on_each_member's_sign": {"agree": 3, "disagree": 0}, "on_each_pair's_order": {"agree": 3, "disagree": 0}, "mean_difference": -0.4, "mean_absolute_difference_as_percent_of_the_mean_size": 2.1, "mean_absolute_difference_in_changes_between_members_as_percent_of_their_mean_size": 8.7}}}]}